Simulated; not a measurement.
{"title": "Ge in place of Si, by its depth in Si(001)-2×1, with its top layer of Ge", "sort": "surface segregation", "process": "epitaxy on Si from the vapour, or its doping, pretreatment or contamination", "equation": "Ge (deep) + Si (shallow) → Ge (shallow) + Si (deep)", "surface": "Si(001)-2×1, with its top layer of Ge: rows of dimers, eight to a cell. It is clean.", "series": [{"series": "surface segregation, as the top layers change (dopant: Ge; crystal: Si; face: (001)-2×1; cover: none)", "what_changes": "the top layers", "here": "with its top layer of Ge, where the dopant replaces only Si, whose outermost layer is the buried second one"}, {"series": "surface segregation, as the dopant changes (crystal: Si; face: (001)-2×1; cover: none; top layers: with its top layer of Ge; where the dopant replaces only Si, whose outermost layer is the buried second one)", "what_changes": "the dopant", "here": "Ge"}], "method": {"slab": "The slab has 14 atomic layers, and was built at the bulk's r²SCAN+rVV10 lattice constants. Its lowest two layers are held, as is the underside's ending of H. The top's reconstruction and cover were chosen, and weren't tested against others. The dopant was relaxed from the lattice's sites. No other form, such as an interstitial, was searched for. For this record DFT relaxed all but the 64 held atoms of the slab's 256 (Ge₁₇Si₂₀₇H₃₂), in a periodic cell of 15.37 by 15.37 Å at 90° (2.36 nm²) that is 32.5 Å high.", "dft": "Plane-wave PAW DFT in our DFT code, with a cutoff of 510 eV (around which the plane waves fade out), the single k-point (0.25, 0.25), Gaussian smearing of 0.02 eV and a dipole correction. Structures were converged on r²SCAN+rVV10's own forces, to 0.03 eV/Å unless a doubt says otherwise, by our optimiser, in which a learned potential only chooses the next point. Each energy is then a single point with a search for lower electronic states, magnetic ones included. The values in HSE06-D3(BJ), rev-vdW-DF2 and RPBE are such single points on r²SCAN+rVV10's structures, and not those methods' own minima or saddles. RPBE has no dispersion term, so can put a state that dispersion binds, as it does a large adsorbed molecule, far too high.", "search": "Each slab was relaxed by DFT from the built lattice, with no search for rebuilt forms, so a lower form may exist."}, "known_errors": ["This sort of step missed our check against measurements. Against 6 measured segregation enthalpies on Si(001) and Ge(001), r²SCAN+rVV10 was off by 0.29 eV on average (53% of their mean size), and too low in 4. On the same structures the error was 0.30 eV (53%) in HSE06-D3(BJ), 0.26 eV (47%) in rev-vdW-DF2, 0.28 eV (51%) in RPBE. Of 9 differences over 0.3 eV between those cases, r²SCAN+rVV10 had the right sign in 8, and was off by 0.39 eV (72%) on average. The references are all one laboratory's, from growth that may not have reached equilibrium, and no compound was checked.", "On our structures, mostly of non-metals, VASP's single points repeated 133 of r²SCAN+rVV10's barriers to 0.008 eV on average (1% of their mean size), and 159 reaction energies to 0.012 eV (1%). A finer k-mesh moved such values by under 0.01 eV on average (under 1%), and by 0.17 eV at most.", "Segregation energies can depend more on the k-mesh than that average, where the dopant gives a carrier. A dopant can also give its carrier to the surface's own states, and its energy then needn't have levelled off by the deep reference's layer.", "Energies are electronic ones, extrapolated to no smearing, with no zero-point, thermal or entropy terms and no spin–orbit coupling. They hold for this slab and coverage, and the slab's size wasn't varied for this case."], "values": [{"quantity": "segregation energy to the second atomic layer", "definition": "The neutral slab's energy with the Ge atom there, less that with it in the ninth atomic layer, so it's negative where the shallower site is favoured. There is one Ge atom to 236 Å² of the face, so neither state is the dilute bulk's.", "eV": {"r²SCAN+rVV10": -0.05, "HSE06-D3(BJ)": -0.06, "rev-vdW-DF2": -0.1, "RPBE": -0.09}, "agreement": "The slab's 3 methods with dispersion agree on the sign, and span 0.05 eV. RPBE, without dispersion, has the same sign as r²SCAN+rVV10."}, {"quantity": "segregation energy to the third atomic layer (between the dimer rows)", "definition": "As for the value before, at this site.", "eV": {"r²SCAN+rVV10": -0.02, "HSE06-D3(BJ)": -0.03, "rev-vdW-DF2": -0.04, "RPBE": -0.04}, "agreement": "The slab's 3 methods with dispersion agree on the sign, and span 0.02 eV."}, {"quantity": "segregation energy to the third atomic layer (under a dimer row)", "definition": "As for the value before, at this site.", "eV": {"r²SCAN+rVV10": 0.02, "HSE06-D3(BJ)": 0.03, "rev-vdW-DF2": 0.0, "RPBE": 0.01}, "agreement": "The slab's 3 methods with dispersion span 0.03 eV."}, {"quantity": "segregation energy to the fourth atomic layer (between the dimer rows)", "definition": "As for the value before, at this site.", "eV": {"r²SCAN+rVV10": -0.03, "HSE06-D3(BJ)": -0.03, "rev-vdW-DF2": -0.04, "RPBE": -0.04}, "agreement": "The slab's 3 methods with dispersion agree on the sign, and span 0.01 eV."}, {"quantity": "segregation energy to the fourth atomic layer (under a dimer row)", "definition": "As for the value before, at this site.", "eV": {"r²SCAN+rVV10": 0.02, "HSE06-D3(BJ)": 0.02, "rev-vdW-DF2": 0.01, "RPBE": 0.02}, "agreement": "The slab's 3 methods with dispersion agree on the sign, and span 0.01 eV."}, {"quantity": "segregation energy to the sixth atomic layer", "definition": "As for the value before, at this site.", "eV": {"r²SCAN+rVV10": 0.0, "HSE06-D3(BJ)": 0.0, "rev-vdW-DF2": 0.0, "RPBE": 0.0}, "agreement": "The slab's 3 methods with dispersion span 0.00 eV."}], "states": {"about": "All of these are r²SCAN+rVV10's, unless a key names another method. An atom's number is its place in the cell, and a bonded neighbour is any atom within about 1.3 times the sum of the covalent radii, which at a saddle can be a mere contact. Bader's charges are left out where their basins were doubtful, and on a slab with covalent bonds between like atoms, where their signs can mislead. Löwdin's are on another scale, and are too positive by the electrons that their orbitals miss, as their mean shows. A slab's gap and edges are those of the whole thin slab at its k-points, surface states and underside included, so they aren't the material's own. Those points omit Γ, so they can overstate even the slab's gap, and serve only to compare states. The dipole is the whole cell's, and is positive where its positive end is on top.", "each": [{"state": "Ge in the second atomic layer", "formula": "Ge₁₇Si₂₀₇H₃₂", "forms_relaxed_by_dft": 4, "bonded_neighbours_Å": {"Ge23": "Si38 2.41, Si39 2.44, Ge11 2.41, Ge7 2.50"}, "loewdin_charges_e": {"Ge23": -0.04, "mean of all atoms": 0.04}, "gap_eV": {"r²SCAN+rVV10": 0.71, "HSE06-D3(BJ)": 1.1}, "band_edges_from_the_vacuum_eV": {"r²SCAN+rVV10": {"highest_filled": -5.17, "lowest_empty": -4.46}, "HSE06-D3(BJ)": {"highest_filled": -5.31, "lowest_empty": -4.21}}, "dipole_e_Å": -0.07, "positions_Å": "Ge7 8.23 3.79 24.97; Ge11 8.64 7.72 24.14; Ge23 7.73 5.63 23.34; Si38 5.73 5.77 22.02; Si39 9.62 5.77 21.80"}, {"state": "Ge in the third atomic layer (between the dimer rows)", "formula": "Ge₁₇Si₂₀₇H₃₂", "forms_relaxed_by_dft": 2, "bonded_neighbours_Å": {"Ge38": "Si22 2.41, Si23 2.41, Si58 2.41, Si54 2.41"}, "loewdin_charges_e": {"Ge38": -0.07, "mean of all atoms": 0.04}, "gap_eV": {"r²SCAN+rVV10": 0.7, "HSE06-D3(BJ)": 1.09}, "band_edges_from_the_vacuum_eV": {"r²SCAN+rVV10": {"highest_filled": -5.17, "lowest_empty": -4.47}, "HSE06-D3(BJ)": {"highest_filled": -5.31, "lowest_empty": -4.21}}, "dipole_e_Å": -0.07, "positions_Å": "Si22 3.73 5.90 23.34; Si23 7.80 5.63 23.34; Ge38 5.77 5.77 22.05; Si54 5.74 3.82 20.63; Si58 5.79 7.71 20.63"}, {"state": "Ge in the third atomic layer (under a dimer row)", "formula": "Ge₁₇Si₂₀₇H₃₂", "forms_relaxed_by_dft": 2, "bonded_neighbours_Å": {"Ge39": "Si55 2.38, Si59 2.38, Si23 2.44, Si24 2.44"}, "loewdin_charges_e": {"Ge39": -0.06, "mean of all atoms": 0.04}, "gap_eV": {"r²SCAN+rVV10": 0.72, "HSE06-D3(BJ)": 1.11}, "band_edges_from_the_vacuum_eV": {"r²SCAN+rVV10": {"highest_filled": -5.18, "lowest_empty": -4.46}, "HSE06-D3(BJ)": {"highest_filled": -5.32, "lowest_empty": -4.21}}, "dipole_e_Å": -0.09, "positions_Å": "Si23 7.73 5.62 23.36; Si24 11.48 5.91 23.36; Ge39 9.61 5.76 21.80; Si55 9.58 3.81 20.44; Si59 9.64 7.72 20.44"}, {"state": "Ge in the fourth atomic layer (between the dimer rows)", "formula": "Ge₁₇Si₂₀₇H₃₂", "forms_relaxed_by_dft": 2, "bonded_neighbours_Å": {"Ge58": "Si75 2.40, Si42 2.41, Si38 2.41, Si74 2.41"}, "loewdin_charges_e": {"Ge58": -0.07, "mean of all atoms": 0.04}, "gap_eV": {"r²SCAN+rVV10": 0.7, "HSE06-D3(BJ)": 1.09}, "band_edges_from_the_vacuum_eV": {"r²SCAN+rVV10": {"highest_filled": -5.17, "lowest_empty": -4.47}, "HSE06-D3(BJ)": {"highest_filled": -5.31, "lowest_empty": -4.22}}, "dipole_e_Å": -0.07, "positions_Å": "Si38 5.77 5.74 22.07; Si42 5.77 9.64 22.07; Ge58 5.79 7.69 20.65; Si74 3.89 7.69 19.18; Si75 7.69 7.69 19.18"}, {"state": "Ge in the fourth atomic layer (under a dimer row)", "formula": "Ge₁₇Si₂₀₇H₃₂", "forms_relaxed_by_dft": 2, "bonded_neighbours_Å": {"Ge59": "Si76 2.37, Si75 2.38, Si43 2.38, Si39 2.38"}, "loewdin_charges_e": {"Ge59": -0.09, "mean of all atoms": 0.04}, "gap_eV": {"r²SCAN+rVV10": 0.7, "HSE06-D3(BJ)": 1.09}, "band_edges_from_the_vacuum_eV": {"r²SCAN+rVV10": {"highest_filled": -5.17, "lowest_empty": -4.47}, "HSE06-D3(BJ)": {"highest_filled": -5.31, "lowest_empty": -4.22}}, "dipole_e_Å": -0.08, "positions_Å": "Si39 9.61 5.74 21.83; Si43 9.61 9.64 21.83; Ge59 9.64 7.69 20.46; Si75 7.64 7.69 19.18; Si76 11.63 7.69 19.18"}, {"state": "Ge in the sixth atomic layer", "formula": "Ge₁₇Si₂₀₇H₃₂", "forms_relaxed_by_dft": 2, "bonded_neighbours_Å": {"Ge87": "Si102 2.38, Si75 2.39, Si71 2.39, Si103 2.40"}, "loewdin_charges_e": {"Ge87": -0.08, "mean of all atoms": 0.04}, "gap_eV": {"r²SCAN+rVV10": 0.7, "HSE06-D3(BJ)": 1.09}, "band_edges_from_the_vacuum_eV": {"r²SCAN+rVV10": {"highest_filled": -5.17, "lowest_empty": -4.47}, "HSE06-D3(BJ)": {"highest_filled": -5.31, "lowest_empty": -4.22}}, "dipole_e_Å": -0.08, "positions_Å": "Si71 7.62 3.82 19.22; Si75 7.66 7.72 19.22; Ge87 7.66 5.77 17.84; Si102 5.74 5.77 16.43; Si103 9.64 5.77 16.49"}, {"state": "Ge in the ninth atomic layer", "formula": "Ge₁₇Si₂₀₇H₃₂", "forms_relaxed_by_dft": 2, "bonded_neighbours_Å": {"Ge139": "Si122 2.39, Si151 2.39, Si155 2.39, Si123 2.39"}, "loewdin_charges_e": {"Ge139": -0.08, "mean of all atoms": 0.04}, "gap_eV": {"r²SCAN+rVV10": 0.7, "HSE06-D3(BJ)": 1.09}, "band_edges_from_the_vacuum_eV": {"r²SCAN+rVV10": {"highest_filled": -5.17, "lowest_empty": -4.47}, "HSE06-D3(BJ)": {"highest_filled": -5.31, "lowest_empty": -4.22}}, "dipole_e_Å": -0.07, "positions_Å": "Si122 5.73 7.69 15.12; Si123 9.63 7.69 15.16; Ge139 7.69 7.69 13.77; Si151 7.69 5.74 12.38; Si155 7.69 9.64 12.38"}]}, "run_times": ["r²SCAN+rVV10 relaxation in our DFT code, with the learned potential PET-MAD choosing the steps, 16 runs (256 atoms): 105 to 932 s each on 16 vCPUs (AMD EPYC, Intel Xeon).", "r²SCAN+rVV10 single point in our DFT code, with a search for lower electronic states, 16 runs (256 atoms): 192 to 764 s each on 16 vCPUs (AMD EPYC, AMD EPYC 9755, Intel Xeon).", "rev-vdW-DF2 single point in our DFT code, with a search for lower electronic states, 7 runs (256 atoms): 167 to 597 s each on 16 vCPUs (AMD EPYC, AMD EPYC 9755, Intel Xeon).", "RPBE single point in our DFT code, with a search for lower electronic states, 7 runs (256 atoms): 123 to 313 s each on 16 vCPUs (AMD EPYC, Intel Xeon).", "a run of our DFT code that needed more memory, 7 runs (256 atoms): 335 to 1,725 s each on 16 vCPUs (AMD EPYC, AMD EPYC 9755, Intel Xeon).", "HSE06-D3(BJ) single point in our DFT code, with a search for lower electronic states, 7 runs (256 atoms): 918 to 1,693 s each on 32 vCPUs (AMD EPYC, AMD EPYC 9755, Intel Xeon)."]}